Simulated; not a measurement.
{"formula": "V2MoSe6", "space_group": "C2/m", "property": "relaxed structure and formation energy", "method": {"name": "r²SCAN+rVV10", "program": "dft", "known_error": "On layered crystals in our tests, it missed measured formation enthalpies by 0.08 eV per atom and volumes by 1.9% on average. Its competing phases and elements may have used any of our builds. Put on one zero, their energies agreed within 0.13 meV per atom in nine of ten, but about one magnetic run in fifty ended in another state."}, "notes": ["The hull is built from a list of measured and predicted phases of these elements, in the same method. Most of those were relaxed by a learned potential and then loosely by DFT, which in a few left the potential's cell as it was.", "In our tests the cohesive energies of 22 transition metals missed by 0.4 eV per atom on average, and a compound carries its elements' errors in proportion.", "A label such as Se1 counts that element's sites, in the structure's order.", "The formation energy is relative to bcc V, bcc Mo and trigonal Se.", "Our list of phases has no other structure of this formula, so none was compared.", "r²SCAN+rVV10 can give a metal moments that are too large, or that the real one lacks, and can choose the wrong order."], "caution": "Some of these results are doubtful; see the notes after them.", "values": {"formation_energy_eV_per_atom": -0.738, "energy_above_hull_meV_per_atom": 85, "cohesive_energy_eV_per_atom": 4.3, "band_gap_eV": 0.0, "states_at_fermi_level_per_eV_per_atom": 0.18, "unenhanced_sommerfeld_coefficient_mJ_per_K2_per_mol_of_atoms": 0.43, "density_g_per_cm3": 6.02, "volume_Å3_per_atom": 20.6, "magnetic_order": "antiferromagnetic", "kind_of_order_is_decided_in_this_method": true, "net_moment_μB_per_formula_unit": 0.0, "dimensions_of_bonding": 2, "is_polar": false, "nearest_neighbours_Å": {"V–Se": 2.4, "Mo–Se": 2.55}, "neighbours": {"V": "6 Se at 2.40 to 2.60 Å, 2 Mo at 3.12 Å and 2 V at 3.32 Å [VSe₆ octahedron, angles 83 to 106°]", "Mo": "6 Se (4 at 2.55 and 2 at 2.56 Å), 4 V at 3.12 Å and 2 Mo at 3.32 Å [MoSe₆ octahedron, angles 81 to 99°]", "Se1": "2 V at 2.44 Å and 1 Mo at 2.56 Å", "Se2": "3 V (2 at 2.50 and 1 at 2.60 Å)", "Se3": "1 V at 2.40 Å and 2 Mo at 2.55 Å"}, "lowest_mixture_of_other_formulas": [{"formula": "V5Se8", "space_group": "C2/m", "share_of_atoms": 0.498, "formation_energy_eV_per_atom": -0.987, "structure_is_from": "the Materials Project"}, {"formula": "MoSe2", "space_group": "R3m", "share_of_atoms": 0.333, "formation_energy_eV_per_atom": -0.754, "structure_is_from": "the Materials Project"}, {"formula": "V2Se9", "space_group": "C2/c", "share_of_atoms": 0.169, "formation_energy_eV_per_atom": -0.471, "structure_is_from": "the Materials Project"}], "energy_above_that_mixture_meV_per_atom": 85}, "structure": {"cell": {"a": 16.064, "b": 3.321, "c": 7.506, "beta": 112.16}, "sites": [["V", "4i", 0.3472, 0, 0.6965], ["Mo", "2a", 0, 0, 0], ["Se", "4i", 0.1695, 0, 0.0803], ["Se", "4i", 0.1728, 0, 0.5663], ["Se", "4i", 0.4964, 0, 0.2551]], "relaxed_in": "r²SCAN+rVV10", "before_relaxation": {"source": "a calculated one from the Alexandria database", "space_group": "C2/m", "cell": {"a": 16.884, "b": 3.323, "c": 7.887, "beta": 115.68}, "sites": [["V", "4i", 0.3526, 0, 0.7147], ["Mo", "2a", 0, 0, 0], ["Se", "4i", 0.1668, 0, 0.0791], ["Se", "4i", 0.1798, 0, 0.5484], ["Se", "4i", 0.4996, 0, 0.2493]]}}, "notes_on_the_results": {"notes": ["DFT reaches this structure both by itself and after a learned potential has taken the relaxation's first steps. No distortion of lower symmetry was looked for, except any that an order of spins or orbitals brings, so the crystal may be unstable against one.", "The states at the Fermi level are averaged over about 0.1 eV. Its bands overlap so little that this average may be what gives it most of them, so they and the Sommerfeld coefficient are only rough.", "Through its 6 Se, V shares edges with 4 V and 2 Mo. Through its 6 Se, Mo shares edges with 4 V and 2 Mo.", "The strongest bonds, judged by their lengths, form layers, and the shortest contact between those is Se–Se at 3.63 Å.", "It has no gap, as the valence and conduction bands overlap, by at least 0.08 eV.", "Its bands, in r²SCAN+rVV10, touch or overlap only slightly, and that functional can close a real gap."]}, "run_times": {"relaxation_and_ground_state": ["The learned potential PET-OMat, first guess at the structure, which DFT may not use (9 atoms): 8 s on 4 vCPUs (Intel Xeon).", "r²SCAN+rVV10 single point, 5 runs (9 atoms): from 15 s (192 k-points, light settings) to 22 s (40 k-points, spin-polarised) on 4 vCPUs (AMD EPYC), summing to 90 s.", "r²SCAN+rVV10 single point, 36 runs (spin-polarised, light settings): from 9 s (9 atoms, 192 k-points) to 1.9 min (36 atoms, 60 k-points) on 16 vCPUs (AMD EPYC), summing to 19 min.", "r²SCAN+rVV10 relaxation, 20 runs: from 12 s (9 atoms, 90 k-points, 11 steps) to 98 s (18 atoms, 120 k-points, spin-polarised, 8 steps) on 16 vCPUs (AMD EPYC), summing to 16 min.", "r²SCAN+rVV10 single point (18 atoms, 96 k-points, spin-polarised, light settings): 2.6 min on 16 vCPUs (AMD EPYC).", "r²SCAN+rVV10 single point with band energies, 2 runs (9 atoms, 560 k-points, spin-polarised): 37 s (bands at 38 k-points) and 61 s (bands at 386 k-points) on 16 vCPUs (AMD EPYC).", "Together these used 10 vCPU-hours."]}}